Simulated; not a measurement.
{"material": "amorphous Zn₀.₉Ti₀.₁O₁.₁ on monolayer MoS₂", "family": "amorphous insulators on monolayer channels", "design": {"channel": "MoS2", "host": "Zn", "guest": "Ti", "share": 0.1, "nitrogen": 0}, "what": "band alignment of amorphous Zn₀.₉Ti₀.₁O₁.₁ and monolayer MoS₂, as the mean of 16 stacks", "method": "A stack is periodic, with one perfect trigonal prismatic sheet of 12 formula units between the two faces of a film of the insulator. The film was melted and quenched alone by the learned potential PET-MAD, with every mass set to 25 u, and four hydrogens on each face, which extra anions balance (two H₂O in an oxide). Restraints kept it within 21 Å, the anions apart, and each hydrogen on an anion near its face. That potential, with D3's dispersion, laid the sheet on the film and set the stack's height. Then r²SCAN+rVV10 relaxed its atoms for up to about eight steps at Γ, and r²SCAN at one other k-point lined up the sheet and the film's middle by the potentials at their atoms. The insulator's edges are medians over 6 cells of the glass alone, which PET-MAD quenched and r²SCAN relaxed. They are from PBE0 with 1/ε∞ of exact exchange, in one snapshot of PET-MAD's zero-point and 300 K vibrations. The sheet is cut from the 2H crystal, as r²SCAN+rVV10 relaxes that. Its edges are the free sheet's in HSE06, each moved as spin–orbit coupling moves r²SCAN's. The code is our DFT code, but for the crystal, the spin–orbit shifts and the glass's ε∞, which are VASP's. The optical permittivity is from r²SCAN in VASP.", "check_against_measurements": {"summary": "This method failed its check, against 20 barriers for holes by photoemission on MoS₂ and WS₂ of one or more layers. A change of insulator was 1.31 eV off (root mean square), where 0.5 was allowed and predicting no change gives 1.28. The values were 1.0 eV off, and the worst, one each of TiO₂ and ZnO, 2.5 eV. Three changes of channel on silica were 0.95 eV off, against 0.57. Six conduction edges by internal photoemission were from 0.4 eV too low to 1.4 eV too high. These figures are from before hydrogen was tethered to the anions in the melt. The channel's gap, which the barrier for electrons subtracts, is unchecked, as are the density, the permittivity and the bonds.", "properties": {}}, "caveats": ["The barriers rest on the dipoles of the film's faces, which the potential and the assumed amount of hydrogen set, and the standard errors leave that out. The potential feels no long-range field, and nothing keeps a film unpolarised. So a stack's barriers are for the film's middle, between faces whose own can differ by 2 eV. An insulator that is grown on a sheet may meet it quite differently, and its screening of the sheet's gap isn't included.", "A stack has a gap if r²SCAN gives it over 0.3 eV at its one k-point. The others are averaged in, and the mean is unsound if they are the majority.", "By our own rule, a cell is partly crystallised if its cations' strongest Bragg peak is over half a perfect crystal's. Glassy ones have 0.15 to 0.4 of it, and some lie between.", "The hybrid's gaps of these glasses can miss those of real films by about 2 eV either way. Silica's is 9.9 eV against a measured 8.9 (Afanas'ev and Stesmans, 2000).", "The quick quench leaves defects in some films, such as molecules of water, or silicon with under four anions."], "against_photoemission": "This very pair wasn't compared. In the check's ZnO on multilayer MoS₂, the barrier for holes is 2.50 eV below one group's measured value. This design may miss by another amount.", "percent_of_stacks_with_a_gap": 100.0, "channel_gap_ev": 2.088, "values": {"electron_barrier_ev": 0.715, "hole_barrier_ev": 0.578, "insulator_gap_ev": 3.381, "density_g_cm3": 5.171, "optical_permittivity": 4.192}, "standard_errors_of_sampling": {"electron_barrier_ev": 0.073, "hole_barrier_ev": 0.069, "insulator_gap_ev": 0.029, "density_g_cm3": 0.052, "optical_permittivity": 0.059}, "standard_deviation_between_stacks_ev": 0.27, "with_the_glass_edges_from": {"r2scan": {"electron_barrier_ev": 0.153, "hole_barrier_ev": -0.473}, "hse06": {"electron_barrier_ev": 0.513, "hole_barrier_ev": 0.377}, "dielectric_dependent_pbe0_at_rest": {"electron_barrier_ev": 0.792, "hole_barrier_ev": 0.692}}, "partly_crystallised_but_counted_with_the_rest": {"stacks": "0 of 16", "cells_of_the_glass": "0 of 6"}, "estimate_for_four_sheets": {"how": "No such stack was calculated. Four free sheets' edges are placed by the potentials at their outermost sheet's atoms, in the monolayer's line-up. They are from a 6×6 k-mesh, which can widen the gap by about 0.1 eV.", "electron_barrier_ev": 0.723, "hole_barrier_ev": 1.118, "channel_gap_ev": 1.541}, "definitions": "The barrier for holes is the channel's valence edge less the insulator's, and that for electrons is the insulator's conduction edge less the channel's. By our own rule, the glass's valence edge passes over one filled level for every 20 anions, which in oxides usually puts it 0.2 to 0.7 eV under the highest, and with nitrogen can put it further. Its conduction edge passes over up to as many empty levels that are spread over fewer than ten atoms.", "run_times": ["r²SCAN and HSE06 on the channel in our DFT code, 2 runs (3 to 12 atoms): 8 to 30 s each on 16 vCPUs (AMD EPYC, Intel Xeon).", "melt, quench and vibrations of the glass with PET-MAD, 6 runs (134 atoms): 3,195 to 3,720 s each on 4 vCPUs (AMD EPYC).", "r²SCAN relaxation of the glass in our DFT code, 6 runs (134 atoms): 201 to 1,244 s each on 16 vCPUs (AMD EPYC).", "levels of the glass in our DFT code, once with HSE06 and twice with dielectric-dependent PBE0, 6 runs (134 atoms): 561 to 861 s each on 16 vCPUs (AMD EPYC).", "melt and quench of the film with PET-MAD, 16 runs (159 atoms): 2,853 to 3,255 s each on 4 vCPUs (AMD EPYC).", "relaxation of the sheet on the film with PET-MAD and D3, 16 runs (195 atoms): 641 to 997 s each on 4 vCPUs (AMD EPYC).", "r²SCAN+rVV10 relaxation of the stack in our DFT code, 16 runs (195 atoms): 71 to 270 s each on 16 vCPUs (AMD EPYC, Intel Xeon)."]}